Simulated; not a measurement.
{"formula": "Zn3MoN4", "space_group": "Pmn2_1", "property": "effective masses", "method": {"name": "r²SCAN without spin–orbit coupling or phonons, as the bare bands' conductivity masses, averaged over each edge's carriers at 300 K", "program": "The DFT code and BoltzTraP2 26.3.1", "known_error": "In our tests against HSE06 with spin–orbit coupling, r²SCAN's mean masses were 8% off for the electrons of 12 semiconductors and 13% off for the holes of nine, which were mostly too light."}, "notes": ["A carrier's mass is the harmonic mean over directions.", "The distance to the next band is the least at one k-point, among the states within 0.1 eV of the edge.", "Coordinates of k are in the reciprocal axes of the conventional cell.", "The remaining notes are on the crystal's structure and ground state.", "The gap in r²SCAN is typically 20 to 30% too narrow, by our tests."], "structure": {"cell": {"a": 6.499, "b": 5.623, "c": 5.296}, "sites": [["Zn", "2a", 0, 0.1669, 0], ["Zn", "4b", 0.2486, 0.3323, 0.4989], ["Mo", "2a", 0, 0.8299, 0.5], ["N", "2a", 0, 0.1429, 0.6162], ["N", "2a", 0, 0.8289, 0.1504], ["N", "4b", 0.2368, 0.6735, 0.6157]], "relaxed_in": "r²SCAN", "starting_structure": "a calculated one from the Materials Project"}, "values": {"electron_mass_mₑ": 2.0, "electron_masses_by_direction_mₑ": {"along c": 1.4, "along a": 2.4, "along b": 2.7}, "electron_density_of_states_mass_mₑ": 4.0, "effective_density_of_conduction_states_at_300_K_per_cm3": 2e+20, "conduction_bottom_at": "zone-boundary point k = (0.5, 0.5, 0.5)", "distance_to_the_next_conduction_band_eV": 0.0, "hole_mass_mₑ": 1.7, "hole_masses_by_direction_mₑ": {"along b": 1.4, "along c": 1.7, "along a": 2.0}, "hole_density_of_states_mass_mₑ": 1.6, "effective_density_of_valence_states_at_300_K_per_cm3": 5e+19, "valence_top_at": "zone-boundary point k = (0, 0.5, 0)", "distance_to_the_next_valence_band_eV": 0.39}, "ground_state": {"method": "r²SCAN", "program": "dft", "energy_above_hull_meV_per_atom": 0, "magnetic_order": "none"}, "notes_on_the_results": {"notes": ["Two bands meet at the conduction bottom."]}, "run_times": {"this_property": ["r²SCAN single point with band energies (16 atoms, 48 k-points, bands at 63 k-points): 25 s on 4 vCPUs (AMD EPYC).", "r²SCAN single point with band energies, 4 runs (16 atoms, 48 k-points): from 18 s (bands at 246 k-points) to 39 s (bands at 320 k-points) on 16 vCPUs, summing to 2.0 min.", "BoltzTraP2, band interpolation and Boltzmann transport (16 atoms, 7 bands, 552 irreducible k-points): 7 s on 4 vCPUs (AMD EPYC).", "Together these used 34 vCPU-minutes."]}}